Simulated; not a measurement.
{"formula": "C10H13NO2S", "space_group": "P-1", "property": "band gap under pressure", "method": {"name": "r²SCAN+rVV10, from cells of slightly less and more volume with the shape and atoms relaxed, at 0 K", "program": "dft", "known_error": "In our tests of r²SCAN on nine mostly stiff crystals without moments, the gap's dE/d ln V was on average 1.0 eV from the measured one and its dE/dP 7 meV per GPa, though a soft crystal's error per GPa can be many times that."}, "notes": ["Its molecules, chains or layers are only weakly bound to one another, so the modulus, and any slope per GPa, is rough.", "The remaining notes are on the crystal's structure and ground state.", "In a crystal of molecules, the gap in r²SCAN+rVV10 was typically 35 to 45% narrower than by G₀W₀ in our tests."], "caution": "Some of these results are doubtful; see the notes after them.", "structure": {"cell": {"a": 7.239, "b": 8.222, "c": 9.335, "alpha": 87.37, "beta": 74.75, "gamma": 69.55}, "sites": [["C", "2i", 0.0801, 0.2259, 0.4397], ["C", "2i", 0.0908, 0.0817, 0.6679], ["C", "2i", 0.1086, 0.8096, 0.2655], ["C", "2i", 0.1188, 0.6626, 0.4962], ["C", "2i", 0.1858, 0.0986, 0.5208], ["C", "2i", 0.2117, 0.683, 0.3481], ["C", "2i", 0.2302, 0.5244, 0.5843], ["C", "2i", 0.2818, 0.4392, 0.9848], ["C", "2i", 0.3837, 0.157, 0.8457], ["C", "2i", 0.3681, 0.2671, 0.9744], ["H", "2i", 0.1221, 0.4835, 0.6697], ["H", "2i", 0.1548, 0.2409, 0.3254], ["H", "2i", 0.1318, 0.0997, 0.9806], ["H", "2i", 0.1813, 0.8228, 0.1501], ["H", "2i", 0.2163, 0.5122, 0.8995], ["H", "2i", 0.3297, 0.2391, 0.7586], ["H", "2i", 0.3156, 0.5749, 0.6402], ["H", "2i", 0.2749, 0.5133, 0.0802], ["H", "2i", 0.3381, 0.4114, 0.5133], ["H", "2i", 0.3411, 0.0144, 0.4714], ["H", "2i", 0.366, 0.5966, 0.2964], ["H", "2i", 0.4322, 0.1984, 0.0621], ["H", "2i", 0.5425, 0.0734, 0.7978], ["O", "2i", 0.0993, 0.84, 0.8608], ["O", "2i", 0.4254, 0.8319, 0.6822], ["N", "2i", 0.264, 0.0431, 0.8993], ["S", "2i", 0.228, 0.9309, 0.7765]], "relaxed_in": "r²SCAN+rVV10", "starting_structure": "a measured one from the Crystallography Open Database"}, "values": {"gap_slope_with_pressure_meV_per_GPa": -7.5, "gap_slope_with_log_volume_eV": 0.08, "least_direct_gap_slope_with_log_volume_eV": -0.01, "hydrostatic_bulk_modulus_GPa": 10.2}, "ground_state": {"method": "r²SCAN+rVV10", "program": "dft", "energy_above_hull_meV_per_atom": 207, "band_gap_eV": 4.18, "magnetic_order": "none"}, "notes_on_the_results": {"notes": ["With 2% less and more volume (steps of 0.02 in ln V), and the shape and atoms relaxed, the pressure changes by +0.22 and −0.19 GPa, which is a bulk modulus of 10.2 GPa. Each 1% of volume changes a by 0.49%, b by 0.26% and c by 0.32%, and the angles too.", "The r²SCAN+rVV10 gap changes by −2 meV when squeezed and by +1 meV when stretched, so dE/d ln V is 0.08 eV and dE/dP is −7.5 meV per GPa.", "The least direct gap changes by 0 meV when squeezed and by 0 meV when stretched, so its dE/d ln V is −0.01 eV and its dE/dP is 0.9 meV per GPa.", "A slope of under 1 eV in the volume is within the method's error, so even its sign is unsure.", "The remaining notes are on the crystal's structure and ground state.", "Its volume ends 6% smaller than in the measured structure from which it began. The calculation leaves out thermal and zero-point expansion."]}, "run_times": {"this_property": ["r²SCAN+rVV10 relaxation in a fixed cell, 11 runs (54 atoms, 80 k-points): from 19 s (1 step) to 2.0 min (13 steps) on 16 vCPUs (Intel Xeon), summing to 14 min.", "r²SCAN+rVV10 single point with band energies, 3 runs (54 atoms, 24 k-points): from 14 s (bands at 55 k-points) to 36 s (bands at 47 k-points) on 16 vCPUs (Intel Xeon), summing to 80 s.", "Together these used 4.1 vCPU-hours."]}}